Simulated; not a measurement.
{"material": "amorphous Ta₀.₉Ge₀.₁O₂.₄₅ on Si", "family": "amorphous insulators on silicon, germanium and other cubic channels", "design": {"channel": "Si", "host": "Ta", "guest": "Ge", "share": 0.1, "nitrogen": 0}, "what": "one periodic stack of amorphous Ta₀.₉Ge₀.₁O₂.₄₅ and Si(001), with two interfaces", "formula": "Ta28Ge3O92Si88", "method": "A stack is periodic, with two abrupt interfaces on Si(001), and has no native oxide, interlayer, hydrogen or fixed charge. The insulator has just enough extra anions to take the electrons of the faces' cut bonds. The insulator was melted and quenched between the faces by the learned potential PET-MAD, with every mass set to 25 u, under restraints that keep the channel whole, its back bonds free of anions, the anions apart and the film unpolarised. Then r²SCAN relaxed it for up to about eight steps at one k-point, with the channel's inner planes held, and lined up the two sides by the potentials at their atoms. The insulator's edges are medians over 6 cells of the glass alone, which PET-MAD quenched and r²SCAN relaxed. They are from PBE0 with 1/ε∞ of exact exchange, in one snapshot of PET-MAD's zero-point and 300 K vibrations. The channel's edges are HSE06's at r²SCAN's lattice, with the valence edge raised as spin–orbit coupling raises r²SCAN's. The code is our DFT code, but for the channel's lattice and spin–orbit shift and the glass's ε∞, which are VASP's.", "check_against_measurements": {"summary": "This method failed its check, against internal photoemission from one group on 12 channels and photoemission from seven groups on silicon. Between channels, a change in the insulator's conduction edge over the channel's valence edge was 0.68 eV off (root mean square), where 0.5 was allowed and predicting no change gives 0.70. A change of insulator was 0.69 eV off for electrons, against 0.64, and 0.87 for holes, against 0.92. Without silica, both were about twice as far off as predicting no change. Against internal photoemission, the conduction edges of insulators other than silica lay 0.5 eV too low on silicon, on average, and 0.5 eV too high on germanium. Barriers for holes were 0.7 eV too high on average, and Al₂O₃'s and HfO₂'s on silicon 0.9 to 2.3 eV too high. Nine of the alloy channels weren't compared, SiGe among them. The channel's gap, which the barrier for electrons subtracts, is unchecked, as are the density, the permittivity and the bonds.", "properties": {}}, "caveats": ["The potential feels no long-range field, and it sets where the ions near the interface end up, and so the interface's dipole. Melting eight pairs again in r²SCAN moved their mean barriers by up to 0.7 eV, and the standard errors leave that out.", "A stack has a gap if r²SCAN gives it over 0.3 eV at its one k-point. The others are averaged in, and the mean is unsound if they are the majority.", "By our own rule, a cell is partly crystallised if its cations' strongest Bragg peak is over half a perfect crystal's. Glassy ones have 0.15 to 0.4 of it, and some lie between.", "The hybrid's gaps of these glasses can miss those of real films by about 2 eV either way. Silica's is 9.9 eV against a measured 8.9 (Afanas'ev and Stesmans, 2000)."], "against_photoemission": "This very pair wasn't compared. In the check's Ta₂O₅ on Si, the barrier for holes is 0.53 eV above one group's measured value. This design may miss by another amount.", "this_stack": {"electron_barrier_ev": null, "hole_barrier_ev": null, "r2scan_gap_at_one_k_point_ev": 0.289}, "mean_of_all_stacks": {"electron_barrier_ev": null, "hole_barrier_ev": null, "percent_with_a_gap": 10.0}, "partly_crystallised": false, "strongest_bragg_peak_of_the_cations": 0.306, "mean_atom_of_the_channel_faces": {"bonds_to_insulator_anions": 2.0, "bonds_to_insulator_cations": 0.0, "bonds_along_the_face": 0.0, "share_with_under_four_bonds": 0.0}, "largest_force_left_ev_angstrom": 0.09, "quench_ps": 13.8, "structure_from_learned_potential": {"lattice_angstrom": [[10.88, 0.0, 0.0], [0.0, 10.88, 0.0], [0.0, 0.0, 30.508]], "sites_fractional": [["Si", 0.9827, 0.9732, 0.4442], ["Si", 0.2636, 0.2626, 0.4449], ["Si", 0.9779, 0.4741, 0.4513], ["Si", 0.2763, 0.7741, 0.4459], ["Si", 0.4963, 0.9745, 0.4457], ["Si", 0.7641, 0.2706, 0.4408], ["Si", 0.486, 0.4532, 0.4517], ["Si", 0.7628, 0.7779, 0.4442], ["Si", 0.1241, 0.3777, 0.4027], ["Si", 0.3821, 0.1234, 0.4033], ["Si", 0.1279, 0.8705, 0.4003], ["Si", 0.3829, 0.6164, 0.4076], ["Si", 0.6214, 0.3737, 0.3974], ["Si", 0.8766, 0.1216, 0.4016], ["Si", 0.627, 0.8749, 0.3961], ["Si", 0.8734, 0.6222, 0.4056], ["Si", 0.0013, 0.2501, 0.3575], ["Si", 0.2521, 0.0016, 0.3576], ["Si", 0.9981, 0.7453, 0.3579], ["Si", 0.2519, 0.5029, 0.359], ["Si", 0.4984, 0.2463, 0.3556], ["Si", 0.7517, 0.0032, 0.3552], ["Si", 0.4977, 0.743, 0.3575], ["Si", 0.7502, 0.5038, 0.3571], ["Si", 0.125, 0.125, 0.312], ["Si", 0.375, 0.375, 0.312], ["Si", 0.125, 0.625, 0.312], ["Si", 0.375, 0.875, 0.312], ["Si", 0.625, 0.125, 0.312], ["Si", 0.875, 0.375, 0.312], ["Si", 0.625, 0.625, 0.312], ["Si", 0.875, 0.875, 0.312], ["Si", 0.0, 0.0, 0.2675], ["Si", 0.25, 0.25, 0.2675], ["Si", 0.0, 0.5, 0.2675], ["Si", 0.25, 0.75, 0.2675], ["Si", 0.5, 0.0, 0.2675], ["Si", 0.75, 0.25, 0.2675], ["Si", 0.5, 0.5, 0.2675], ["Si", 0.75, 0.75, 0.2675], ["Si", 0.125, 0.375, 0.2229], ["Si", 0.375, 0.125, 0.2229], ["Si", 0.125, 0.875, 0.2229], ["Si", 0.375, 0.625, 0.2229], ["Si", 0.625, 0.375, 0.2229], ["Si", 0.875, 0.125, 0.2229], ["Si", 0.625, 0.875, 0.2229], ["Si", 0.875, 0.625, 0.2229], ["Si", 0.0, 0.25, 0.1783], ["Si", 0.25, 0.0, 0.1783], ["Si", 0.0, 0.75, 0.1783], ["Si", 0.25, 0.5, 0.1783], ["Si", 0.5, 0.25, 0.1783], ["Si", 0.75, 0.0, 0.1783], ["Si", 0.5, 0.75, 0.1783], ["Si", 0.75, 0.5, 0.1783], ["Si", 0.125, 0.125, 0.1337], ["Si", 0.375, 0.375, 0.1337], ["Si", 0.125, 0.625, 0.1337], ["Si", 0.375, 0.875, 0.1337], ["Si", 0.625, 0.125, 0.1337], ["Si", 0.875, 0.375, 0.1337], ["Si", 0.625, 0.625, 0.1337], ["Si", 0.875, 0.875, 0.1337], ["Si", 0.9974, 0.0026, 0.0885], ["Si", 0.2458, 0.2547, 0.0886], ["Si", 0.996, 0.5043, 0.0879], ["Si", 0.2526, 0.7512, 0.0907], ["Si", 0.4982, 0.0024, 0.0914], ["Si", 0.7517, 0.2503, 0.0885], ["Si", 0.4989, 0.5046, 0.0877], ["Si", 0.7492, 0.7511, 0.0876], ["Si", 0.1206, 0.3785, 0.043], ["Si", 0.377, 0.1295, 0.0476], ["Si", 0.129, 0.8777, 0.048], ["Si", 0.3796, 0.6385, 0.0433], ["Si", 0.6308, 0.3838, 0.0445], ["Si", 0.8757, 0.1252, 0.0415], ["Si", 0.6201, 0.8806, 0.0464], ["Si", 0.8783, 0.6358, 0.0406], ["Si", 0.9709, 0.278, 0.9974], ["Si", 0.2613, 0.9941, 0.0044], ["Si", 0.0363, 0.7404, 0.9991], ["Si", 0.2332, 0.5284, 0.004], ["Si", 0.5292, 0.2285, 0.0061], ["Si", 0.7264, 0.0153, 0.0], ["Si", 0.4736, 0.7971, 0.9973], ["Si", 0.7692, 0.4921, 0.9972], ["O", 0.1188, 0.4248, 0.6622], ["O", 0.0143, 0.8153, 0.9545], ["O", 0.2347, 0.2187, 0.5659], ["O", 0.4918, 0.2382, 0.5434], ["O", 0.1374, 0.9409, 0.7762], ["O", 0.6726, 0.7651, 0.7852], ["Ta", 0.3701, 0.8306, 0.6986], ["Ta", 0.6297, 0.867, 0.5377], ["O", 0.2791, 0.977, 0.7077], ["O", 0.9454, 0.8562, 0.8338], ["O", 0.1322, 0.6762, 0.7877], ["O", 0.6929, 0.2414, 0.4855], ["O", 0.8834, 0.63, 0.8034], ["O", 0.5765, 0.0505, 0.7103], ["Ta", 0.5349, 0.1997, 0.7421], ["O", 0.8505, 0.3813, 0.786], ["Ta", 0.4936, 0.4285, 0.8348], ["O", 0.3653, 0.3649, 0.4605], ["O", 0.5664, 0.9856, 0.4917], ["O", 0.4762, 0.2819, 0.9609], ["O", 0.6855, 0.7609, 0.4886], ["O", 0.6592, 0.4931, 0.8512], ["O", 0.3413, 0.785, 0.7595], ["Ta", 0.3383, 0.6018, 0.6246], ["O", 0.4608, 0.2665, 0.8714], ["O", 0.6124, 0.3102, 0.7028], ["O", 0.9823, 0.4902, 0.5973], ["Ta", 0.377, 0.3628, 0.9202], ["Ge", 0.9482, 0.5883, 0.5505], ["O", 0.8101, 0.9754, 0.7744], ["O", 0.0743, 0.2417, 0.8523], ["O", 0.6834, 0.7227, 0.5721], ["O", 0.9182, 0.7846, 0.7337], ["Ta", 0.1351, 0.0997, 0.5352], ["O", 0.3136, 0.4074, 0.8267], ["O", 0.3108, 0.4725, 0.5819], ["Ta", 0.6359, 0.9707, 0.659], ["O", 0.5004, 0.6335, 0.6181], ["O", 0.9834, 0.687, 0.6541], ["Ta", 0.7293, 0.0815, 0.8112], ["O", 0.6931, 0.5241, 0.7369], ["O", 0.0405, 0.0167, 0.4898], ["O", 0.3788, 0.882, 0.4512], ["O", 0.36, 0.8918, 0.9864], ["O", 0.1683, 0.7952, 0.8671], ["O", 0.6358, 0.9664, 0.5938], ["O", 0.5108, 0.996, 0.8946], ["O", 0.3585, 0.9208, 0.8277], ["Ta", 0.2233, 0.8205, 0.803], ["O", 0.5531, 0.0903, 0.8026], ["O", 0.7239, 0.966, 0.8585], ["O", 0.5567, 0.4131, 0.5898], ["O", 0.3806, 0.2294, 0.7223], ["O", 0.1617, 0.1875, 0.682], ["O", 0.4574, 0.8236, 0.5437], ["Ge", 0.2977, 0.8126, 0.5439], ["O", 0.9898, 0.1139, 0.5683], ["O", 0.6285, 0.1258, 0.99], ["O", 0.3714, 0.2649, 0.6392], ["O", 0.7477, 0.2154, 0.5692], ["O", 0.562, 0.4574, 0.4963], ["O", 0.7238, 0.5449, 0.9492], ["Ta", 0.9255, 0.3353, 0.8395], ["O", 0.0614, 0.4383, 0.8103], ["O", 0.9062, 0.9149, 0.6143], ["O", 0.9057, 0.6871, 0.8942], ["Ta", 0.1308, 0.0624, 0.7233], ["O", 0.0042, 0.2258, 0.9495], ["O", 0.7334, 0.1974, 0.7589], ["O", 0.2732, 0.7235, 0.6685], ["O", 0.7513, 0.4757, 0.5519], ["O", 0.4456, 0.499, 0.8923], ["O", 0.0099, 0.9741, 0.6932], ["O", 0.3102, 0.1695, 0.807], ["O", 0.9837, 0.5388, 0.7238], ["O", 0.0151, 0.5071, 0.5006], ["O", 0.873, 0.3677, 0.4526], ["O", 0.7404, 0.8422, 0.676], ["Ta", 0.8216, 0.0588, 0.5846], ["O", 0.6697, 0.732, 0.8811], ["Ta", 0.1248, 0.1421, 0.9138], ["O", 0.1292, 0.6264, 0.9869], ["O", 0.8791, 0.8689, 0.453], ["Ta", 0.6378, 0.8881, 0.9076], ["Ta", 0.8472, 0.8004, 0.7871], ["O", 0.7839, 0.9649, 0.5347], ["Ta", 0.6455, 0.329, 0.5391], ["O", 0.1937, 0.1933, 0.4841], ["Ge", 0.0168, 0.5684, 0.7778], ["Ta", 0.4032, 0.0738, 0.8492], ["Ta", 0.6628, 0.5649, 0.5972], ["Ta", 0.9175, 0.8384, 0.6689], ["O", 0.4724, 0.8993, 0.6543], ["O", 0.4743, 0.5725, 0.7953], ["O", 0.5471, 0.7893, 0.9516], ["Ta", 0.9642, 0.5039, 0.6596], ["O", 0.0901, 0.182, 0.7658], ["O", 0.311, 0.4725, 0.9645], ["O", 0.7731, 0.553, 0.6416], ["O", 0.7474, 0.9483, 0.9521], ["O", 0.8682, 0.3835, 0.9873], ["O", 0.8187, 0.198, 0.8449], ["O", 0.8688, 0.3608, 0.6843], ["Ta", 0.1969, 0.3024, 0.8006], ["Ta", 0.7643, 0.5839, 0.8903], ["O", 0.8819, 0.4424, 0.8828], ["O", 0.27, 0.0758, 0.8871], ["Ta", 0.2593, 0.3371, 0.6874], ["O", 0.2522, 0.7136, 0.5845], ["O", 0.2175, 0.3826, 0.7458], ["Ta", 0.584, 0.6423, 0.7568], ["O", 0.2276, 0.96, 0.5493], ["O", 0.7594, 0.0889, 0.6452], ["O", 0.5149, 0.7165, 0.7092], ["O", 0.0216, 0.0066, 0.8974], ["O", 0.3482, 0.4864, 0.6715], ["Ta", 0.0164, 0.8312, 0.8903], ["O", 0.1869, 0.0686, 0.9673], ["Ta", 0.3752, 0.3115, 0.5823], ["O", 0.5454, 0.3284, 0.7879], ["O", 0.2329, 0.7463, 0.4959], ["O", 0.2218, 0.2956, 0.9144], ["Ta", 0.7628, 0.3593, 0.7314]]}, "structure_after_r2scan": {"lattice_angstrom": [[10.88, 0.0, 0.0], [0.0, 10.88, 0.0], [0.0, 0.0, 30.508]], "sites_fractional": [["Si", 0.9818, 0.9708, 0.4446], ["Si", 0.2609, 0.2618, 0.445], ["Si", 0.9758, 0.4709, 0.4518], ["Si", 0.2748, 0.7735, 0.4463], ["Si", 0.4942, 0.9733, 0.4464], ["Si", 0.7622, 0.2693, 0.4406], ["Si", 0.4836, 0.4513, 0.4513], ["Si", 0.7618, 0.7766, 0.4449], ["Si", 0.1221, 0.3771, 0.4022], ["Si", 0.3805, 0.1223, 0.4032], ["Si", 0.1266, 0.8692, 0.4001], ["Si", 0.3818, 0.6158, 0.4075], ["Si", 0.62, 0.3734, 0.3969], ["Si", 0.8763, 0.1205, 0.4017], ["Si", 0.626, 0.8743, 0.3963], ["Si", 0.8724, 0.6206, 0.4054], ["Si", 0.0, 0.2493, 0.3577], ["Si", 0.2513, 0.0004, 0.3579], ["Si", 0.9971, 0.7442, 0.3581], ["Si", 0.251, 0.5021, 0.3591], ["Si", 0.4972, 0.2452, 0.3559], ["Si", 0.7511, 0.0025, 0.3557], ["Si", 0.4969, 0.7428, 0.3579], ["Si", 0.7494, 0.5028, 0.3574], ["Si", 0.125, 0.125, 0.312], ["Si", 0.375, 0.375, 0.312], ["Si", 0.125, 0.625, 0.312], ["Si", 0.375, 0.875, 0.312], ["Si", 0.625, 0.125, 0.312], ["Si", 0.875, 0.375, 0.312], ["Si", 0.625, 0.625, 0.312], ["Si", 0.875, 0.875, 0.312], ["Si", 0.0, 0.0, 0.2675], ["Si", 0.25, 0.25, 0.2675], ["Si", 0.0, 0.5, 0.2675], ["Si", 0.25, 0.75, 0.2675], ["Si", 0.5, 0.0, 0.2675], ["Si", 0.75, 0.25, 0.2675], ["Si", 0.5, 0.5, 0.2675], ["Si", 0.75, 0.75, 0.2675], ["Si", 0.125, 0.375, 0.2229], ["Si", 0.375, 0.125, 0.2229], ["Si", 0.125, 0.875, 0.2229], ["Si", 0.375, 0.625, 0.2229], ["Si", 0.625, 0.375, 0.2229], ["Si", 0.875, 0.125, 0.2229], ["Si", 0.625, 0.875, 0.2229], ["Si", 0.875, 0.625, 0.2229], ["Si", 0.0, 0.25, 0.1783], ["Si", 0.25, 0.0, 0.1783], ["Si", 0.0, 0.75, 0.1783], ["Si", 0.25, 0.5, 0.1783], ["Si", 0.5, 0.25, 0.1783], ["Si", 0.75, 0.0, 0.1783], ["Si", 0.5, 0.75, 0.1783], ["Si", 0.75, 0.5, 0.1783], ["Si", 0.125, 0.125, 0.1337], ["Si", 0.375, 0.375, 0.1337], ["Si", 0.125, 0.625, 0.1337], ["Si", 0.375, 0.875, 0.1337], ["Si", 0.625, 0.125, 0.1337], ["Si", 0.875, 0.375, 0.1337], ["Si", 0.625, 0.625, 0.1337], ["Si", 0.875, 0.875, 0.1337], ["Si", 0.998, 0.0008, 0.0888], ["Si", 0.2461, 0.2534, 0.089], ["Si", 0.9968, 0.5023, 0.0881], ["Si", 0.2518, 0.7509, 0.0905], ["Si", 0.4975, 0.0026, 0.0914], ["Si", 0.7517, 0.249, 0.0888], ["Si", 0.4992, 0.5038, 0.0883], ["Si", 0.75, 0.7498, 0.088], ["Si", 0.1191, 0.3735, 0.0431], ["Si", 0.3742, 0.1278, 0.0471], ["Si", 0.1248, 0.8739, 0.0471], ["Si", 0.379, 0.6352, 0.0437], ["Si", 0.6281, 0.38, 0.0451], ["Si", 0.8747, 0.1216, 0.042], ["Si", 0.619, 0.8773, 0.0473], ["Si", 0.878, 0.6329, 0.0407], ["Si", 0.9699, 0.2715, 0.9976], ["Si", 0.2595, 0.9896, 0.005], ["Si", 0.0354, 0.7333, 0.9979], ["Si", 0.2327, 0.5229, 0.0057], ["Si", 0.5273, 0.2261, 0.0062], ["Si", 0.7237, 0.0125, 0.0015], ["Si", 0.4721, 0.7939, 0.9992], ["Si", 0.7701, 0.485, 0.9998], ["O", 0.0929, 0.3869, 0.6597], ["O", 0.0118, 0.8001, 0.9516], ["O", 0.2334, 0.2172, 0.5655], ["O", 0.4888, 0.2322, 0.543], ["O", 0.1508, 0.8967, 0.7738], ["O", 0.6707, 0.7448, 0.7886], ["Ta", 0.3914, 0.8274, 0.6962], ["Ta", 0.6266, 0.8639, 0.538], ["O", 0.307, 0.9709, 0.7157], ["O", 0.9347, 0.8456, 0.8328], ["O", 0.1666, 0.6391, 0.784], ["O", 0.6866, 0.2359, 0.4838], ["O", 0.9077, 0.6221, 0.798], ["O", 0.5693, 0.0363, 0.7113], ["Ta", 0.5213, 0.1855, 0.7432], ["O", 0.8329, 0.3789, 0.7882], ["Ta", 0.4852, 0.4163, 0.835], ["O", 0.3627, 0.3641, 0.46], ["O", 0.5635, 0.9837, 0.4924], ["O", 0.4781, 0.2782, 0.9602], ["O", 0.684, 0.7571, 0.489], ["O", 0.6462, 0.4816, 0.8558], ["O", 0.3853, 0.7632, 0.7608], ["Ta", 0.3261, 0.5979, 0.6245], ["O", 0.4528, 0.256, 0.8713], ["O", 0.598, 0.2926, 0.7027], ["O", 0.9729, 0.4784, 0.5961], ["Ta", 0.3676, 0.3532, 0.9213], ["Ge", 0.9413, 0.5794, 0.5504], ["O", 0.8028, 0.9587, 0.7731], ["O", 0.071, 0.2288, 0.851], ["O", 0.6732, 0.7189, 0.5729], ["O", 0.9054, 0.7746, 0.7294], ["Ta", 0.1342, 0.0985, 0.5354], ["O", 0.3065, 0.3823, 0.8217], ["O", 0.3068, 0.4696, 0.5808], ["Ta", 0.6375, 0.9724, 0.658], ["O", 0.4899, 0.6208, 0.6196], ["O", 0.9786, 0.674, 0.6497], ["Ta", 0.7264, 0.0684, 0.8096], ["O", 0.656, 0.5197, 0.7414], ["O", 0.0416, 0.0128, 0.4898], ["O", 0.3765, 0.8817, 0.4517], ["O", 0.3587, 0.8877, 0.9876], ["O", 0.1636, 0.772, 0.8622], ["O", 0.6384, 0.9659, 0.592], ["O", 0.5062, 0.9902, 0.8975], ["O", 0.3636, 0.901, 0.8303], ["Ta", 0.2449, 0.7888, 0.8023], ["O", 0.548, 0.0779, 0.8034], ["O", 0.7149, 0.9584, 0.859], ["O", 0.5509, 0.4066, 0.5893], ["O", 0.3705, 0.2268, 0.7227], ["O", 0.1648, 0.1592, 0.6809], ["O", 0.4535, 0.8196, 0.544], ["Ge", 0.2939, 0.8111, 0.5444], ["O", 0.9875, 0.1135, 0.5674], ["O", 0.6271, 0.1231, 0.9911], ["O", 0.3666, 0.2629, 0.6391], ["O", 0.7461, 0.2115, 0.5672], ["O", 0.5591, 0.4545, 0.496], ["O", 0.7205, 0.5384, 0.9521], ["Ta", 0.9178, 0.3265, 0.8386], ["O", 0.0552, 0.4178, 0.8076], ["O", 0.904, 0.9143, 0.6133], ["O", 0.9042, 0.6688, 0.8914], ["Ta", 0.1452, 0.0349, 0.7228], ["O", 0.9992, 0.2138, 0.9498], ["O", 0.7234, 0.1885, 0.76], ["O", 0.2805, 0.7271, 0.6699], ["O", 0.7439, 0.4719, 0.5519], ["O", 0.4184, 0.4893, 0.889], ["O", 0.0348, 0.9402, 0.6898], ["O", 0.3109, 0.1473, 0.8048], ["O", 0.0002, 0.5369, 0.7189], ["O", 0.0158, 0.5029, 0.5009], ["O", 0.8696, 0.366, 0.4541], ["O", 0.7407, 0.8438, 0.673], ["Ta", 0.8207, 0.0541, 0.5828], ["O", 0.6697, 0.7236, 0.8844], ["Ta", 0.1178, 0.1283, 0.9133], ["O", 0.1311, 0.6211, 0.9873], ["O", 0.8777, 0.8673, 0.4533], ["Ta", 0.6351, 0.8826, 0.9093], ["Ta", 0.8436, 0.7828, 0.7848], ["O", 0.7841, 0.9597, 0.533], ["Ta", 0.6409, 0.3227, 0.5378], ["O", 0.1895, 0.1944, 0.4839], ["Ge", 0.0364, 0.5504, 0.7734], ["Ta", 0.4014, 0.0599, 0.8497], ["Ta", 0.6544, 0.5598, 0.597], ["Ta", 0.9193, 0.8259, 0.6663], ["O", 0.4724, 0.9015, 0.6487], ["O", 0.4585, 0.5619, 0.7995], ["O", 0.5446, 0.783, 0.9533], ["Ta", 0.9513, 0.4911, 0.6589], ["O", 0.0922, 0.1436, 0.7659], ["O", 0.3088, 0.4619, 0.9665], ["O", 0.7656, 0.5468, 0.6411], ["O", 0.7443, 0.9454, 0.9533], ["O", 0.8698, 0.3794, 0.9873], ["O", 0.8212, 0.1824, 0.8429], ["O", 0.8456, 0.3698, 0.6903], ["Ta", 0.1892, 0.2763, 0.7996], ["Ta", 0.757, 0.5724, 0.8928], ["O", 0.8722, 0.4282, 0.8833], ["O", 0.2645, 0.0678, 0.8856], ["Ta", 0.2409, 0.3219, 0.6857], ["O", 0.2438, 0.7141, 0.5853], ["O", 0.1894, 0.3582, 0.7434], ["Ta", 0.5539, 0.6507, 0.7593], ["O", 0.2275, 0.9591, 0.5497], ["O", 0.7563, 0.0914, 0.6438], ["O", 0.5346, 0.7195, 0.7032], ["O", 0.0226, 0.9895, 0.8959], ["O", 0.3122, 0.4835, 0.6713], ["Ta", 0.0143, 0.8134, 0.8869], ["O", 0.1846, 0.0582, 0.9663], ["Ta", 0.3742, 0.3098, 0.5824], ["O", 0.5444, 0.3207, 0.787], ["O", 0.2321, 0.7436, 0.4962], ["O", 0.2149, 0.2835, 0.9158], ["Ta", 0.7338, 0.3594, 0.7355]]}, "definitions": "The barrier for holes is the channel's valence edge less the insulator's, and that for electrons is the insulator's conduction edge less the channel's. By our own rule, the glass's valence edge passes over one filled level for every 20 anions, which in oxides usually puts it 0.2 to 0.7 eV under the highest, and with nitrogen can put it further. Its conduction edge passes over up to as many empty levels that are spread over fewer than ten atoms.", "notes_on_the_results": {"why_null": "Most of this design's stacks have no gap, so charge can cross their interfaces and pin the line-up. The mean barriers are left null, as are those of each stack with no gap."}, "run_times": ["r²SCAN and HSE06 on the channel's crystal in our DFT code (8 atoms): 26 s on 16 vCPUs (Intel Xeon).", "melt, quench and vibrations of the glass with PET-MAD, 6 runs (100 atoms): 2,168 to 2,248 s each on 4 vCPUs (AMD EPYC).", "r²SCAN relaxation of the glass in our DFT code, 6 runs (100 atoms): 132 to 803 s each on 16 vCPUs (AMD EPYC, Intel Xeon).", "levels of the glass in our DFT code, once with HSE06 and twice with dielectric-dependent PBE0, 6 runs (100 atoms): 270 to 568 s each on 16 vCPUs (AMD EPYC, Intel Xeon).", "melt and quench of the insulator on the channel with PET-MAD, 10 runs (211 atoms): 641 to 1,062 s each on 16 vCPUs (AMD EPYC, Intel Xeon).", "r²SCAN relaxation of the stack in our DFT code, 10 runs (211 atoms): 128 to 222 s each on 16 vCPUs (AMD EPYC, Intel Xeon)."]}